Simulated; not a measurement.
{"material": "amorphous Mg₀.₇P₀.₃O₁.₄₅ on 4H-SiC", "family": "amorphous insulators on GaN and silicon carbide", "design": {"channel": "4H-SiC", "host": "Mg", "guest": "P", "share": 0.3, "nitrogen": 0}, "what": "one cell of amorphous Mg₀.₇P₀.₃O₁.₄₅", "formula": "Mg33O68P14", "method": "Quenched from the melt with the learned potential PET-MAD, which also gave the vibrations, and relaxed with its cell in r²SCAN (our DFT code). The gap with vibrations is from one snapshot, so its difference from the gap at rest is noisy. A gap is at Γ. It passes over one filled level for every 20 anions, and up to as many empty ones that are spread over fewer than ten atoms. The optical permittivity is from r²SCAN in VASP.", "check_against_measurements": {"summary": "Barriers for holes were compared with 18 photoemission values from three groups, mostly of simple oxides on GaN. A change of insulator within one group's values was 0.63 eV off, against 1.03 eV for predicting no change, but among the metal oxides alone it was hardly better than predicting no change. Barriers for electrons failed the same check (1.6 eV off, no better than no change), and oxynitrides, the interface's own dipole and the other properties are unchecked.", "properties": {"barrier for holes": {"bar": "missed, with an error in a change of 0.63 eV, where 0.5 was allowed and predicting no change gives 1.03", "least_change_taken_as_resolved": "0.65 eV"}}, "failed": {"barrier for electrons": "an error in a change of 1.63 eV, against a bar of 0.50 and 1.60 for predicting no change"}}, "known_limit": "Against 12 measured cases on GaN and SiC, ten of this method's conduction edges were within about 0.8 eV, as often high as low. MgO's was about 3 eV too low, and that of an oxide of Al and Ti 1.5 eV too high. So a change in the barrier for electrons between insulators was no better than predicting none.", "caveats": ["By our own rule, a cell is partly crystallised if its cations' strongest Bragg peak is over half a perfect crystal's. Glassy ones have 0.15 to 0.4 of it, and some lie between.", "The hybrid's gaps of these glasses can miss those of real films by about 2 eV either way. Silica's is 9.9 eV against a measured 8.9 (Afanas'ev and Stesmans, 2000), and MgO's barriers on GaN are 2.3 eV for holes and 0.1 for electrons, against a measured 1.2 and 2.8 (Supardan and colleagues, 2019)."], "quench_ps": 14.4, "partly_crystallised": false, "density_g_cm3": 2.515, "optical_permittivity_zz": 2.331, "gap_ev": {"r2scan": 4.539, "hse06": 5.619, "dielectric_dependent_pbe0": 8.121, "dielectric_dependent_pbe0_with_vibrations": 7.779}, "cations": {"Mg": {"anions_around": 4.485, "median_bond_angstrom": 2.009}, "P": {"anions_around": 4.0, "median_bond_angstrom": 1.54}}, "largest_force_left_ev_angstrom": 0.023, "structure_from_learned_potential": {"lattice_angstrom": [[11.574, 0.0, 0.0], [0.0, 11.574, 0.0], [0.0, 0.0, 11.574]], "sites_fractional": [["P", 0.6579, 0.4722, 0.2088], ["Mg", 0.2329, 0.6783, 0.5432], ["Mg", 0.5986, 0.299, 0.3992], ["Mg", 0.9004, 0.4366, 0.0931], ["Mg", 0.6345, 0.9306, 0.7283], ["O", 0.0445, 0.4111, 0.336], ["O", 0.9704, 0.0994, 0.9236], ["O", 0.1589, 0.9179, 0.03], ["Mg", 0.0371, 0.3291, 0.8771], ["P", 0.2373, 0.216, 0.8572], ["O", 0.1681, 0.272, 0.7555], ["O", 0.5489, 0.6972, 0.4117], ["Mg", 0.1949, 0.3348, 0.5895], ["O", 0.1776, 0.2537, 0.9701], ["O", 0.1921, 0.698, 0.0736], ["O", 0.3587, 0.5126, 0.0384], ["O", 0.4146, 0.2856, 0.1007], ["O", 0.4623, 0.1064, 0.9842], ["O", 0.2448, 0.4898, 0.2623], ["Mg", 0.4517, 0.6606, 0.0616], ["O", 0.8128, 0.1247, 0.0715], ["Mg", 0.1058, 0.5463, 0.7243], ["Mg", 0.7113, 0.2129, 0.168], ["Mg", 0.5707, 0.9842, 0.414], ["O", 0.1031, 0.7873, 0.5215], ["O", 0.3601, 0.8325, 0.0335], ["P", 0.8056, 0.1238, 0.4042], ["O", 0.9247, 0.6783, 0.4657], ["O", 0.594, 0.7648, 0.7408], ["Mg", 0.1889, 0.145, 0.1413], ["O", 0.3408, 0.8074, 0.6341], ["Mg", 0.6824, 0.5355, 0.9703], ["Mg", 0.939, 0.2994, 0.4334], ["O", 0.4234, 0.6761, 0.2294], ["O", 0.9248, 0.121, 0.3451], ["O", 0.7377, 0.5327, 0.2915], ["O", 0.7092, 0.6191, 0.5873], ["P", 0.2904, 0.775, 0.7513], ["O", 0.7826, 0.9907, 0.795], ["P", 0.2356, 0.8254, 0.0842], ["O", 0.1618, 0.5037, 0.5709], ["Mg", 0.3115, 0.9724, 0.3006], ["O", 0.7358, 0.3822, 0.1415], ["Mg", 0.8585, 0.6833, 0.621], ["Mg", 0.4214, 0.38, 0.957], ["O", 0.9892, 0.8508, 0.3413], ["O", 0.4154, 0.1412, 0.6328], ["O", 0.3461, 0.032, 0.4684], ["O", 0.6004, 0.5522, 0.12], ["Mg", 0.237, 0.6705, 0.2631], ["Mg", 0.6098, 0.7496, 0.5599], ["O", 0.2372, 0.873, 0.8167], ["O", 0.8929, 0.4374, 0.5127], ["O", 0.0758, 0.2403, 0.5163], ["O", 0.1833, 0.2885, 0.2353], ["O", 0.5384, 0.3299, 0.7293], ["Mg", 0.9479, 0.6094, 0.8837], ["P", 0.3958, 0.1513, 0.5035], ["O", 0.459, 0.8741, 0.3263], ["O", 0.9562, 0.8501, 0.8402], ["O", 0.7218, 0.4315, 0.7727], ["O", 0.238, 0.0839, 0.852], ["O", 0.8364, 0.8444, 0.6554], ["O", 0.2137, 0.6719, 0.7299], ["O", 0.312, 0.252, 0.4772], ["P", 0.9375, 0.1526, 0.0415], ["P", 0.8902, 0.9204, 0.7484], ["O", 0.5632, 0.654, 0.9238], ["Mg", 0.8318, 0.1523, 0.8288], ["Mg", 0.42, 0.9598, 0.6289], ["Mg", 0.02, 1.0, 0.2754], ["O", 0.5618, 0.1454, 0.1769], ["O", 0.7339, 0.0163, 0.3918], ["O", 0.0961, 0.6564, 0.3532], ["O", 0.9242, 0.2774, 0.752], ["O", 0.9447, 0.2864, 0.0231], ["O", 0.3521, 0.0892, 0.1673], ["Mg", 0.8662, 0.4224, 0.6786], ["Mg", 0.0266, 0.5279, 0.4619], ["Mg", 0.9783, 0.166, 0.631], ["P", 0.137, 0.4123, 0.2407], ["O", 0.4855, 0.9883, 0.7861], ["O", 0.9396, 0.5766, 0.7208], ["O", 0.5884, 0.3938, 0.9316], ["P", 0.6346, 0.3408, 0.8174], ["O", 0.7438, 0.2271, 0.339], ["O", 0.833, 0.1687, 0.5269], ["O", 0.5728, 0.9163, 0.5663], ["O", 0.6771, 0.2175, 0.841], ["O", 0.0223, 0.1076, 0.131], ["O", 0.239, 0.841, 0.2165], ["O", 0.556, 0.4039, 0.2655], ["Mg", 0.6037, 0.4863, 0.6395], ["Mg", 0.1726, 0.1927, 0.3886], ["Mg", 0.3736, 0.9687, 0.9135], ["Mg", 0.4884, 0.1604, 0.79], ["O", 0.9782, 0.0136, 0.7072], ["O", 0.3303, 0.7135, 0.4092], ["O", 0.0784, 0.4575, 0.13], ["O", 0.5095, 0.1604, 0.4343], ["O", 0.4921, 0.574, 0.73], ["O", 0.3599, 0.2655, 0.8501], ["O", 0.6369, 0.4074, 0.5055], ["Mg", 0.1897, 0.5368, 0.0152], ["Mg", 0.7506, 0.5186, 0.4576], ["O", 0.1704, 0.0606, 0.2962], ["O", 0.0868, 0.4993, 0.8864], ["Mg", 0.3993, 0.4364, 0.191], ["P", 0.4514, 0.1553, 0.1068], ["Mg", 0.0924, 0.9658, 0.8746], ["P", 0.4456, 0.7409, 0.3458], ["P", 0.5176, 0.6786, 0.8021], ["P", 0.0269, 0.7535, 0.419], ["O", 0.8438, 0.5527, 0.9918], ["O", 0.395, 0.7352, 0.8326]]}, "structure_after_r2scan": {"lattice_angstrom": [[11.571, 0.006, -0.086], [0.006, 11.058, 0.319], [-0.086, 0.319, 12.001]], "sites_fractional": [["P", 0.6608, 0.4782, 0.2115], ["Mg", 0.2203, 0.692, 0.5412], ["Mg", 0.5984, 0.3064, 0.401], ["Mg", 0.9058, 0.4434, 0.0864], ["Mg", 0.6217, 0.933, 0.7331], ["O", 0.0531, 0.4037, 0.3389], ["O", 0.9616, 0.0841, 0.9408], ["O", 0.1974, 0.9498, 0.0169], ["Mg", 0.0212, 0.3417, 0.8792], ["P", 0.2319, 0.2491, 0.8391], ["O", 0.1734, 0.3288, 0.7418], ["O", 0.5437, 0.6906, 0.433], ["Mg", 0.1985, 0.3447, 0.5726], ["O", 0.1672, 0.2646, 0.9471], ["O", 0.1763, 0.7163, 0.0484], ["O", 0.3584, 0.5177, 0.0481], ["O", 0.4142, 0.2812, 0.0937], ["O", 0.4455, 0.0994, 0.9831], ["O", 0.2458, 0.4918, 0.263], ["Mg", 0.4609, 0.6624, 0.0762], ["O", 0.8222, 0.1129, 0.1018], ["Mg", 0.1139, 0.5234, 0.725], ["Mg", 0.712, 0.211, 0.1731], ["Mg", 0.5763, 0.9854, 0.4189], ["O", 0.098, 0.8097, 0.4918], ["O", 0.3713, 0.8197, 0.032], ["P", 0.8063, 0.1186, 0.4079], ["O", 0.9234, 0.6797, 0.462], ["O", 0.5796, 0.7579, 0.7392], ["Mg", 0.196, 0.1334, 0.1482], ["O", 0.3263, 0.8165, 0.6339], ["Mg", 0.6868, 0.5447, 0.974], ["Mg", 0.9495, 0.2919, 0.4334], ["O", 0.4317, 0.6748, 0.2462], ["O", 0.9236, 0.1301, 0.3468], ["O", 0.7285, 0.5344, 0.3024], ["O", 0.7142, 0.6132, 0.5948], ["P", 0.2762, 0.7767, 0.7472], ["O", 0.779, 0.9715, 0.7929], ["P", 0.2446, 0.8297, 0.0738], ["O", 0.1592, 0.5166, 0.5613], ["Mg", 0.3112, 0.9615, 0.3026], ["O", 0.7442, 0.3905, 0.1512], ["Mg", 0.8675, 0.677, 0.6145], ["Mg", 0.4294, 0.3937, 0.9589], ["O", 0.9656, 0.8515, 0.3196], ["O", 0.4153, 0.1568, 0.6209], ["O", 0.3275, 0.0473, 0.4695], ["O", 0.6124, 0.5687, 0.1208], ["Mg", 0.2384, 0.6704, 0.2747], ["Mg", 0.6105, 0.7485, 0.5708], ["O", 0.2313, 0.8776, 0.8138], ["O", 0.8919, 0.4287, 0.509], ["O", 0.0859, 0.2258, 0.5202], ["O", 0.1926, 0.2833, 0.2348], ["O", 0.5682, 0.293, 0.7535], ["Mg", 0.9515, 0.6254, 0.868], ["P", 0.3933, 0.1649, 0.4957], ["O", 0.4639, 0.8786, 0.3362], ["O", 0.943, 0.8133, 0.841], ["O", 0.7317, 0.426, 0.7771], ["O", 0.2326, 0.1141, 0.8142], ["O", 0.85, 0.8434, 0.6477], ["O", 0.1914, 0.6789, 0.7225], ["O", 0.3158, 0.2746, 0.4622], ["P", 0.9355, 0.1485, 0.0491], ["P", 0.8884, 0.9014, 0.7529], ["O", 0.5514, 0.6516, 0.9247], ["Mg", 0.8455, 0.1341, 0.8265], ["Mg", 0.4143, 0.967, 0.6276], ["Mg", 0.0096, 0.0089, 0.2698], ["O", 0.5677, 0.131, 0.1589], ["O", 0.7422, 0.0013, 0.4], ["O", 0.0884, 0.6604, 0.3453], ["O", 0.934, 0.2657, 0.7486], ["O", 0.9371, 0.2871, 0.0184], ["O", 0.3581, 0.0791, 0.1736], ["Mg", 0.8667, 0.4149, 0.6729], ["Mg", 0.0239, 0.5274, 0.4561], ["Mg", 0.9821, 0.1563, 0.6318], ["P", 0.1396, 0.4091, 0.2428], ["O", 0.4719, 0.9895, 0.7839], ["O", 0.9478, 0.5629, 0.7144], ["O", 0.5982, 0.3946, 0.9357], ["P", 0.6579, 0.3284, 0.8405], ["O", 0.7331, 0.2213, 0.3441], ["O", 0.8389, 0.1579, 0.5258], ["O", 0.5682, 0.923, 0.5725], ["O", 0.7218, 0.2191, 0.89], ["O", 0.0325, 0.1117, 0.1309], ["O", 0.2451, 0.8364, 0.2016], ["O", 0.5556, 0.4016, 0.2572], ["Mg", 0.6081, 0.4718, 0.653], ["Mg", 0.1804, 0.1671, 0.4008], ["Mg", 0.3663, 0.9619, 0.9122], ["Mg", 0.4572, 0.1656, 0.7848], ["O", 0.9801, 0.0059, 0.7331], ["O", 0.3261, 0.7198, 0.4116], ["O", 0.0776, 0.4594, 0.1355], ["O", 0.5048, 0.1611, 0.4271], ["O", 0.4901, 0.5523, 0.7448], ["O", 0.3573, 0.2948, 0.8462], ["O", 0.6258, 0.4038, 0.5157], ["Mg", 0.1871, 0.5445, 0.0147], ["Mg", 0.743, 0.5176, 0.4638], ["O", 0.1672, 0.0461, 0.298], ["O", 0.0866, 0.5085, 0.8907], ["Mg", 0.3902, 0.4199, 0.1915], ["P", 0.451, 0.1449, 0.1015], ["Mg", 0.1008, 0.9876, 0.8714], ["P", 0.4473, 0.7385, 0.3573], ["P", 0.5058, 0.6671, 0.805], ["P", 0.0176, 0.7603, 0.403], ["O", 0.8485, 0.5592, 0.9782], ["O", 0.3794, 0.721, 0.8237]]}, "run_times": ["r²SCAN and HSE06 on the channel's crystal in our DFT code (8 atoms): 8 s on 16 vCPUs (Intel Xeon).", "melt, quench and vibrations of the glass with PET-MAD, 6 runs (115 atoms): 2,301 to 2,423 s each on 4 vCPUs (AMD EPYC).", "r²SCAN relaxation of the glass in our DFT code, 6 runs (115 atoms): 158 to 1,501 s each on 16 vCPUs (Intel Xeon).", "levels of the glass in our DFT code, once with HSE06 and twice with dielectric-dependent PBE0, 6 runs (115 atoms): 297 to 558 s each on 16 vCPUs (Intel Xeon).", "melt and quench of the insulator on the channel with PET-MAD, 10 runs (293 atoms): 1,049 to 2,236 s each on 16 vCPUs (AMD EPYC).", "r²SCAN relaxation of the stack in our DFT code, 10 runs (389 atoms): 240 to 535 s each on 16 vCPUs (Intel Xeon)."]}